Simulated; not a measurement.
{"formula": "PbTeO3", "space_group": "P4_1", "property": "Seebeck coefficient against doping and temperature", "of": {"carriers": "holes"}, "method": {"name": "Boltzmann equation at a constant relaxation time, on HSE06's bands with spin–orbit coupling, as our own script fitted them to its levels and r²SCAN's", "program": "The DFT code and BoltzTraP2 26.3.1", "known_error": "In our only tests with gaps over 1 eV in r²SCAN, on three oxides and TiCoSb, whose gaps reach 2.2 eV, it fell short of all 14 measured coefficients, typically by a third. Our checks add no k-points between the lines that a note describes, so a value can occasionally be off by several times what they show, above all where many bands cross near an edge, as in a supercell."}, "notes": ["Each mass is that of one parabolic band with as many holes and the same conductivity or Seebeck coefficient.", "The values without an axis are for grains of all orientations side by side.", "While one sign of carrier conducts, the coefficient depends on how the relaxation time changes with energy, and not on its length. The second set of values has scattering in proportion to the density of states, which in doped crystals missed measurements by more, nearly always falling short, and sometimes had the wrong sign.", "Doping only moves the Fermi level in the static crystal's bands, which is crude at 10²¹ per cm³. Phonon drag and polarons are left out, and whether the crystal can be so doped or so heated isn't calculated.", "The remaining notes are on the crystal's structure and ground state.", "The gap in r²SCAN is typically 20 to 30% too narrow, by our tests.", "With spin–orbit coupling a gap in r²SCAN is usually too narrow, so it needn't be nearer the real one than the gap without."], "caution": "Some of these results are doubtful; see the notes after them.", "structure": {"cell": {"a": 5.363, "c": 11.998}, "sites": [["Pb", "4a", 0.2442, 0.2441, 0], ["Te", "4a", 0.2497, 0.2562, 0.4913], ["O", "4a", 0.018, 0.6143, 0.3387], ["O", "4a", 0.0634, 0.8801, 0.9521], ["O", "4a", 0.1215, 0.4773, 0.5976]], "relaxed_in": "r²SCAN", "starting_structure": "a calculated one from the Materials Project"}, "values": {"net_doping_per_cm3": [1e+18, 1e+19, 1e+20, 1e+21], "seebeck_coefficient_microvolt_per_K": {"300 K": [674, 477, 283, 114], "600 K": [760, 562, 364, 173], "900 K": [795, 597, 398, 201]}, "seebeck_coefficient_with_scattering_by_density_of_states_microvolt_per_K": {"300 K": [598, 400, 209, 58], "600 K": [708, 510, 314, 138], "900 K": [767, 568, 371, 184]}, "seebeck_coefficient_by_axis_microvolt_per_K": {"a": {"300 K": [680, 482, 289, 122], "600 K": [768, 569, 372, 180], "900 K": [799, 600, 402, 204]}, "c": {"300 K": [653, 455, 259, 75], "600 K": [722, 523, 325, 130], "900 K": [771, 572, 374, 182]}}, "conductivity_over_relaxation_time_1e18_per_ohm_m_s": {"300 K": [0.015, 0.15, 1.4, 11], "600 K": [0.01, 0.1, 1.0, 8.8], "900 K": [0.0079, 0.079, 0.78, 7.1]}, "conductivity_over_relaxation_time_by_axis_1e18_per_ohm_m_s": {"a": {"300 K": [0.017, 0.17, 1.7, 14], "600 K": [0.013, 0.13, 1.3, 11], "900 K": [0.01, 0.1, 1.0, 9.4]}, "c": {"300 K": [0.0091, 0.091, 0.87, 5.8], "600 K": [0.0049, 0.048, 0.47, 3.6], "900 K": [0.0032, 0.032, 0.31, 2.6]}}, "fermi_level_below_the_valence_band_top_eV": {"300 K": [-0.14, -0.08, -0.01, 0.07], "600 K": [-0.34, -0.22, -0.1, 0.03], "900 K": [-0.57, -0.39, -0.21, -0.02]}, "conductivity_mass_in_electron_masses": {"300 K": [1.9, 1.9, 2.0, 2.5], "600 K": [2.8, 2.8, 2.8, 3.2], "900 K": [3.6, 3.6, 3.6, 4.0]}, "seebeck_mass_in_electron_masses": {"300 K": [4.1, 4.1, 4.1, 4.2], "600 K": [3.9, 3.9, 3.9, 3.8], "900 K": [3.4, 3.4, 3.4, 3.2]}, "highest_power_factor_over_relaxation_time_1e10_W_per_m_K2_s": {"300 K": 16, "600 K": 27, "900 K": 29}, "doping_at_that_power_factor_per_cm3": {"300 K": 5e+20, "600 K": 9e+20, "900 K": 1e+21}, "seebeck_coefficient_at_that_power_factor_microvolt_per_K": {"300 K": 160, "600 K": 182, "900 K": 201}, "gap_of_these_bands_eV": 3.62}, "ground_state": {"method": "r²SCAN", "program": "dft", "energy_above_hull_meV_per_atom": 0, "magnetic_order": "none"}, "notes_on_the_results": {"notes": ["The bands are r²SCAN's, corrected by a fit to HSE06's own levels at 36 k-points. Near the edges the fit misses a point that is left out of it by about 4 meV, on average.", "The bands have a gap of 3.62 eV, against a gap of 2.99 eV in r²SCAN with spin–orbit coupling.", "Within 0.3 eV of their top, the valence bands have maxima at a point near k = (0.35, 0.06, 0) (4 valleys, in one spin–orbit branch), at X (2 valleys, in one spin–orbit branch, 0.02 eV lower) and at a point near k = (0.11, 0.36, 0) (4 valleys, 0.28 eV lower). Here k is in the reciprocal axes of the conventional cell. Valleys with a barrier of under 15 meV between them count as one. Where the coupling parts the spins, a valley that is named for a point may lie beside it. Where two bands cross, the interpolation can make the crossing look like a valley.", "The sums count the calculated bands' states within 1.2 eV of the band edges, with BoltzTraP2's limit on the Fermi function's argument (fd._FD_XMAX) set to 60. For the second set, our script finds the mean squared velocity at each energy in bins of 0.005 meV, on up to eight randomly shifted k-meshes.", "BoltzTraP2 interpolated the bands from 1,089 k-points that symmetry leaves distinct, and misses further points near the edges by about 1 meV. The crystal's lattice planes lie up to 12.0 Å apart, so each k-point near a band edge was put on a line of 16 across the zone, at right angles to those planes. As a check, the sums were repeated with lines of half as many, and with a Fourier series that is smoother from one line to the next, each time with other random shifts. That changes the given tables of Seebeck coefficients and conductivities by 4% or less, with a coefficient's size taken as at least 86 μV/K and at most 500.", "The highest power factor is sought among the dopings of 10¹⁷ to 10²¹ per cm³ that give the coefficient the carriers' own sign, and leave the Fermi level within 0.5 eV of the gap. At 900 K it is still rising at one of those limits."]}, "run_times": {"this_property": ["r²SCAN+SOC single point with band energies, 9 runs (20 atoms, 36 k-points): from 14 s (bands at 6 k-points) to 3.1 min (bands at 78 k-points) on 16 vCPUs, summing to 11 min.", "Gaussian-process model of a hybrid's correction to the bands, 3 runs: 3 to 4 s each on 4 vCPUs (AMD EPYC), summing to 10 s.", "HSE06+SOC single point with band energies, 5 runs (20 atoms, 18 k-points, bands at 6 k-points, light settings): 75 s to 3.1 min each on 32 vCPUs, summing to 11 min.", "r²SCAN+SOC single point with band energies, 10 runs (20 atoms, 36 k-points, bands at 78 k-points): 82 s to 3.2 min each on 16 vCPUs (Intel Xeon), summing to 25 min.", "BoltzTraP2, band interpolation and Boltzmann transport, 3 runs (20 atoms, 26 bands): from 27 s (571 irreducible k-points) to 43 s (1,089 irreducible k-points) on 4 vCPUs, summing to 1.8 min.", "BoltzTraP2, band interpolation and search for valleys (20 atoms, 26 bands, 315 irreducible k-points): 3 s on 4 vCPUs (Intel Xeon).", "Together these used 16 vCPU-hours."]}}